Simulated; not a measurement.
{"formula": "LaPd3S4", "space_group": "Pm-3n", "property": "band gap", "method": {"name": "HSE06, without phonons or spin–orbit coupling", "program": "dft", "known_error": "In our tests HSE06 closed several narrow gaps, of up to 0.3 eV, and an optical one of 0.75 eV. A zero can also be false where the real crystal has a lower symmetry."}, "notes": ["The calculation keeps the crystal's symmetry, so it could miss a gap that needs orbitals or charges to order, or atoms to pair."], "values": {"band_gap_eV": 0.0}, "structure": {"cell": {"a": 6.767}, "sites": [["La", "2a", 0, 0, 0], ["Pd", "6c", 0.25, 0, 0.5], ["S", "8e", 0.25, 0.25, 0.25]], "relaxed_in": "r²SCAN", "starting_structure": "a calculated one from the Materials Project"}, "ground_state": {"method": "r²SCAN", "program": "dft", "energy_above_hull_meV_per_atom": 0, "band_gap_eV": 0.0, "magnetic_order": "none"}, "run_times": {"this_property": ["HSE06 single point with band energies (16 atoms, 54 k-points, bands at 6 k-points): 93 s on 16 vCPUs (AMD EPYC).", "HSE06 single point (16 atoms, 54 k-points): 87 s on 16 vCPUs (AMD EPYC 7R43).", "Together these used 48 vCPU-minutes."]}}